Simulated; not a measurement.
{"formula": "MgV2O6", "space_group": "Pbcn", "property": "point defect", "of": {"defect": "interstitial V"}, "method": {"name": "r²SCAN supercell at one k-point, searched from several starting structures in PBEsol, corrected for its size, and set against HSE06's band edges", "program": "VASP 6.6.1, with our DFT code for the band edges and the permittivity, and pydefect 0.10.1 for the correction", "known_error": "This sort of defect wasn't checked systematically, but donors' levels deeper than 0.1 eV were 0.4 eV from measured ones on average, and anion vacancies' 0.6 eV; formation energies were 0.5 eV off for Schottky and Frenkel pairs, nearly all in halides, and a like calculation of neutral oxygen vacancies was 0.8 eV off."}, "notes": ["Charges from +5 to −1 were calculated, in a supercell of 144 atoms whose images lie 11.1 Å apart. There, at one mean-value k-point, away from Γ, VASP relaxed 31 defect structures with PBEsol, and then, with r²SCAN, the best at each charge that the defect held. A relaxation stops, often at its first step in the second functional, once it is predicted to gain under 4 meV more in the first or 8 meV in the second, and that gain is counted. One that runs out of steps may have up to 50 meV left. The size correction (after Kumagai and Oba) uses a static permittivity of 17 to 29 by axis.", "The remaining notes are on the crystal's structure and ground state.", "A real form can lie above another if it is made at high pressure or temperature. DFT can also misrank two forms, as r²SCAN puts rutile above anatase, and hcp Co above bcc.", "In our tests on thirteen oxides of pentavalent V, the gap in r²SCAN was from 13% narrower than the measured one to 30% wider, and more often wider."], "caution": "Some of these results are doubtful; see the notes after them.", "structure": {"cell": {"a": 13.548, "b": 5.57, "c": 4.8}, "sites": [["Mg", "4c", 0, 0.1825, 0.25], ["V", "8d", 0.1624, 0.3154, 0.7452], ["O", "8d", 0.0837, 0.1219, 0.6022], ["O", "8d", 0.0986, 0.401, 0.0476], ["O", "8d", 0.2464, 0.3617, 0.4021]], "relaxed_in": "r²SCAN", "starting_structure": "a calculated one from the Materials Project"}, "values": {"host_band_gap_eV": 3.56, "stable_charges": [5, 4, 2, 1, 0], "further_charges_may_be_stable": true, "transition_levels": [{"charges": "+5/+4", "above_valence_band_eV": 2.05, "below_conduction_band_eV": 1.51}, {"charges": "+4/+2", "above_valence_band_eV": 2.4, "below_conduction_band_eV": 1.16}, {"charges": "+2/+1", "above_valence_band_eV": 2.52, "below_conduction_band_eV": 1.04}, {"charges": "+1/0", "above_valence_band_eV": 2.52, "below_conduction_band_eV": 1.04}], "formation_energy_with_fermi_level_at_valence_band_top_eV": {"+5": -9.12, "+4": -7.07, "+3": -4.63, "+2": -2.27, "+1": 0.25, "0": 2.77}, "formation_energy_with_fermi_level_in_mid_gap_eV": -0.21, "growth_for_these_energies": {"favours_the_defect": "most", "chemical_potentials_from_elements_at_0_K_eV": {"V": -5.22}, "in_equilibrium_with": ["the phases into which the crystal would decompose, in its place", "solid Mg₂V₂O₇ from the Materials Project", "solid V₆O₁₃ from the Materials Project"]}, "opposite_growth": {"chemical_potentials_from_elements_at_0_K_eV": {"V": -5.91}, "in_equilibrium_with": ["the phases into which the crystal would decompose, in its place", "O₂ gas at 1000 K and 1 bar", "solid Mg₂V₂O₇ from the Materials Project"], "adds_to_formation_energy_eV": 0.69}, "unpaired_electrons": {"+5": 0, "+4": 1, "+2": 3, "+1": 4, "0": 5}, "capture_of_a_carrier": {"charge_before": 4, "captures": "hole", "zero_phonon_line_eV": 2.05, "relaxation_energy_eV": 0.78, "mean_phonon_energy_meV": 73, "huang_rhys_factor": 10.7, "classical_barrier_to_nonradiative_capture_eV": 0.52, "emission_peak_if_radiative_eV": 1.27, "emission_width_at_300_K_eV": 0.6}}, "ground_state": {"method": "r²SCAN", "program": "our DFT code", "energy_above_hull_meV_per_atom": 21, "magnetic_order": "none"}, "notes_on_the_results": {"notes": ["Aligned by the mean electrostatic potential, HSE06's valence-band top lies 0.63 eV below r²SCAN's, and its conduction-band bottom 0.49 eV above r²SCAN's, whose gap is 2.45 eV with the supercell's settings. Unless it is said below, a deep level stays put while those edges move, so its depth changes by that edge's shift.", "The level (+4/+2) takes more than one electron at once, but there the charge +3 lies 0.04 eV higher, so near that a negative U isn't shown.", "At a charge of +2, with three unpaired electrons and 56% of the atoms' spin on three V, it has 6 O at 1.89 Å. At a charge of +4, with one unpaired electron and 69% of the atoms' spin on one V, it has 6 O at 1.86 to 1.93 Å. At a charge of +1, with four unpaired electrons and 52% of the atoms' spin on three V, it has 6 O at 1.89 to 1.92 Å. At a charge of +5, it has 6 O at 1.79 to 1.92 Å. At a charge of 0, with five unpaired electrons and 70% of the atoms' spin on five V, it has 6 O at 1.87 to 1.94 Å.", "These energies put the crystal 8 meV per atom above its competing phases of other formulas, which is within the functional's error, so it is taken as level with them, which narrows the chemical potentials' range or fixes them. From its element at 0 K, whatever else that would form, it costs 5.22 eV less.", "At a charge of +4 the defect can capture a hole from the valence-band top, which frees 2.05 eV. The atoms then move, by 1.8 amu^½ Å in mass-weighted distance, and give 0.78 eV to phonons, so the emission peaks at 1.27 eV. Of that relaxation, 0.31 eV is the correction for the cell's size, mostly for the ions' polarisation beyond it. The motion and its forces are only those within the cell. By the forces that set off that motion, the phonons' mean energy is 73 meV, and so the Huang–Rhys factor is 11. That makes the band 0.56 eV wide at half its height in the cold, and 0.60 eV at 300 K. The two states' parabolas cross 0.52 eV up, which is the classical barrier to capture without light. Any error in HSE06's gap passes into these energies. Stiff modes rule the phonons' mean energy, so the Huang–Rhys factor is a lower bound. This isn't the light of a transition within V's own d or f shells, which wasn't calculated. The hole is taken from its band's edge, though by this method it first traps itself in this crystal, by 0.38 eV, which would lower the zero-phonon line by as much. In our tests in GaN, this method's emission peaks were 0.15 to 0.9 eV too low.", "Where V has a partly filled d or f shell, its levels are less sure, since r²SCAN misplaces such a shell. At a charge of +5 the correction for the cell's size is 1.2 eV. It takes the charge as a point, and hasn't been tested here at so high a charge, so what rests on that state is less sure than usual.", "With the Fermi level at the valence-band top, the formation energy is 8.98 eV at a charge of −1. By these runs that charge is never stable, and in a larger cell the defect may not keep it.", "O₂ is taken as no richer than at 1000 K and 1 bar, and all else is at 0 K. With the Fermi level less than 1.82 eV above the valence-band top its energy is below zero, so it would form until it had pushed the Fermi level back.", "The charge +1 is stable by only 0.01 eV, which is within this method's error, so it may not be stable at all. Only its likeliest places were calculated, so a lower one may have been missed. Only the nearest neighbours are listed, so longer bonds may be left out. In such a compound of V, HSE06's gap may be too wide as well as too narrow, and the levels' depths err with it. The edges' error also passes into the formation energies of charged states, and of those with a shallow or localised carrier.", "The remaining notes are on the crystal's structure and ground state.", "The crystal lies 21 meV per atom above another structure of this formula, one built by analogy with a form of NiV₂O₆, in space group C2/c.", "Another structure of this formula, a measured one (COD 1522587) in space group C2/m, lies 8 meV per atom below the crystal."]}, "run_times": {"this_property": ["Our DFT code, r²SCAN single point (36 atoms, 24 k-points): 20 s on 4 vCPUs (AMD EPYC).", "Our DFT code, HSE06 single point with band energies (36 atoms, 24 k-points, bands at 2 k-points): 2.7 min on 16 vCPUs (AMD EPYC).", "Our DFT code, r²SCAN single point with band energies (36 atoms, 64 k-points, bands at 4 k-points): 12 s on 16 vCPUs (AMD EPYC).", "Our DFT code, r²SCAN DFPT Γ-point phonons, permittivity and Born charges with their ground state (36 atoms, 40 k-points, further k-points of its own for the field's response): 2.1 min on 16 vCPUs (AMD EPYC).", "pydefect, finite-size charge corrections, 36 runs: 1 to 4 s each on 4 vCPUs, summing to 1.7 min.", "Its runs, timed or not, include those on the perfect crystal, and any on an element, but not those behind its hull of competing phases."]}}